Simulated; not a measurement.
{"material": "amorphous Dy₀.₆Hf₀.₄O₁.₄₆N₀.₁₆ on GaN", "family": "amorphous insulators on GaN and silicon carbide", "design": {"channel": "GaN", "host": "Dy", "guest": "Hf", "share": 0.4, "nitrogen": 0.1}, "what": "band alignment of amorphous Dy₀.₆Hf₀.₄O₁.₄₆N₀.₁₆ on GaN(0001)", "method": "The line-up is the mean of 10 stacks in r²SCAN, and the insulator's edges are the median of 6 vibrating cells in dielectric-dependent PBE0. All were quenched with the learned potential PET-MAD. The channel's edges are HSE06's, with spin–orbit coupling. The code is our DFT code, but for the channel's lattice and spin–orbit shift and the permittivity, which are VASP's. The interfaces are abrupt, with no interlayer. A stack has a gap if r²SCAN gives it over 0.3 eV at its one k-point. The others are averaged in, and the barriers are unsound if they are the majority. The optical permittivity is from r²SCAN in VASP.", "check_against_measurements": {"summary": "Barriers for holes were compared with 18 photoemission values from three groups, mostly of simple oxides on GaN. A change of insulator within one group's values was 0.63 eV off, against 1.03 eV for predicting no change, but among the metal oxides alone it was hardly better than predicting no change. Barriers for electrons failed the same check (1.6 eV off, no better than no change), and oxynitrides, the interface's own dipole and the other properties are unchecked.", "properties": {"barrier for holes": {"bar": "missed, with an error in a change of 0.63 eV, where 0.5 was allowed and predicting no change gives 1.03", "least_change_taken_as_resolved": "0.65 eV"}}, "failed": {"barrier for electrons": "an error in a change of 1.63 eV, against a bar of 0.50 and 1.60 for predicting no change"}}, "known_limit": "Against 12 measured cases on GaN and SiC, ten of this method's conduction edges were within about 0.8 eV, as often high as low. MgO's was about 3 eV too low, and that of an oxide of Al and Ti 1.5 eV too high. So a change in the barrier for electrons between insulators was no better than predicting none. Where our DFT code holds a lanthanide's 4f shell in the core, it uses pslibrary's PAW files with an added f projector. That projector was set by agreement with VASP, so a repeat in VASP isn't wholly independent.", "caveats": ["The learned potential treated Dy as Y. DFT has Dy with its 4f shell in the core, so the edges leave out any 4f levels.", "By our own rule, a cell is partly crystallised if its cations' strongest Bragg peak is over half a perfect crystal's. Glassy ones have 0.15 to 0.4 of it, and some lie between.", "The hybrid's gaps of these glasses can miss those of real films by about 2 eV either way. Silica's is 9.9 eV against a measured 8.9 (Afanas'ev and Stesmans, 2000), and MgO's barriers on GaN are 2.3 eV for holes and 0.1 for electrons, against a measured 1.2 and 2.8 (Supardan and colleagues, 2019)."], "percent_of_stacks_with_a_gap": 100.0, "channel_gap_ev": 3.154, "values": {"electron_barrier_ev": 1.335, "hole_barrier_ev": 0.521, "insulator_gap_ev": 5.01, "density_g_cm3": 8.693, "optical_permittivity": 4.218}, "standard_errors_of_sampling": {"electron_barrier_ev": 0.141, "hole_barrier_ev": 0.144, "insulator_gap_ev": 0.117, "density_g_cm3": 0.057, "optical_permittivity": 0.022}, "partly_crystallised_but_counted_with_the_rest": {"stacks": "0 of 10", "cells_of_the_glass": "0 of 6"}, "definitions": "The barrier for holes is the channel's valence edge less the insulator's, and that for electrons is the insulator's conduction edge less the channel's. By our own rule, the glass's valence edge passes over one filled level for every 20 anions, which in oxides usually puts it 0.2 to 0.7 eV under the highest, and with nitrogen can put it further. Its conduction edge passes over up to as many empty levels that are spread over fewer than ten atoms.", "run_times": ["r²SCAN and HSE06 on the channel's crystal in our DFT code (4 atoms): 11 s on 16 vCPUs (Intel Xeon).", "melt, quench and vibrations of the glass with PET-MAD, 6 runs (97 atoms): 1,806 to 2,161 s each on 4 vCPUs (AMD EPYC).", "r²SCAN relaxation of the glass in our DFT code, 6 runs (97 atoms): 147 to 404 s each on 16 vCPUs (AMD EPYC, Intel Xeon).", "levels of the glass in our DFT code, once with HSE06 and twice with dielectric-dependent PBE0, 6 runs (97 atoms): 408 to 1,083 s each on 16 vCPUs (AMD EPYC, Intel Xeon).", "melt and quench of the insulator on the channel with PET-MAD, 10 runs (281 atoms): 650 to 1,600 s each on 16 vCPUs (AMD EPYC, Intel Xeon).", "r²SCAN relaxation of the stack in our DFT code, 10 runs (371 atoms): 415 to 814 s each on 16 vCPUs (AMD EPYC, Intel Xeon)."]}